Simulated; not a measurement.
{"material": "amorphous La₀.₈Be₀.₂O₁.₀₂N₀.₂₅ on monolayer WS₂", "family": "amorphous insulators on monolayer channels", "design": {"channel": "WS2", "host": "La", "guest": "Be", "share": 0.2, "nitrogen": 0.2}, "what": "one cell of amorphous La₀.₈Be₀.₂O₁.₀₂N₀.₂₅", "formula": "Be9La35N11O45", "method": "Quenched from the melt with the learned potential PET-MAD, which also gave the vibrations, and relaxed with its cell in r²SCAN (our DFT code). The gap with vibrations is from one snapshot, so its difference from the gap at rest is noisy. A gap is at Γ. It passes over one filled level for every 20 anions, and up to as many empty ones that are spread over fewer than ten atoms. The optical permittivity is from r²SCAN in VASP.", "check_against_measurements": {"summary": "This method failed its check, against 20 barriers for holes by photoemission on MoS₂ and WS₂ of one or more layers. A change of insulator was 1.31 eV off (root mean square), where 0.5 was allowed and predicting no change gives 1.28. The values were 1.0 eV off, and the worst, one each of TiO₂ and ZnO, 2.5 eV. Three changes of channel on silica were 0.95 eV off, against 0.57. Six conduction edges by internal photoemission were from 0.4 eV too low to 1.4 eV too high. These figures are from before hydrogen was tethered to the anions in the melt. The channel's gap, which the barrier for electrons subtracts, is unchecked, as are the density, the permittivity and the bonds.", "properties": {}}, "caveats": ["By our own rule, a cell is partly crystallised if its cations' strongest Bragg peak is over half a perfect crystal's. Glassy ones have 0.15 to 0.4 of it, and some lie between.", "The hybrid's gaps of these glasses can miss those of real films by about 2 eV either way. Silica's is 9.9 eV against a measured 8.9 (Afanas'ev and Stesmans, 2000)."], "quench_ps": 14.1, "partly_crystallised": false, "density_g_cm3": 5.679, "optical_permittivity_zz": 4.53, "gap_ev": {"r2scan": 2.529, "hse06": 3.312, "dielectric_dependent_pbe0": 3.826, "dielectric_dependent_pbe0_with_vibrations": 3.496}, "cations": {"Be": {"anions_around": 2.889, "median_bond_angstrom": 1.579}, "La": {"anions_around": 6.171, "median_bond_angstrom": 2.485}}, "largest_force_left_ev_angstrom": 0.053, "structure_from_learned_potential": {"lattice_angstrom": [[11.953, 0.0, 0.0], [0.0, 11.953, 0.0], [0.0, 0.0, 11.953]], "sites_fractional": [["O", 0.0006, 0.8021, 0.6329], ["La", 0.1333, 0.2116, 0.5119], ["La", 0.3663, 0.6868, 0.4036], ["La", 0.8007, 0.1459, 0.0429], ["O", 0.301, 0.115, 0.4717], ["O", 0.1159, 0.0689, 0.8884], ["La", 0.9308, 0.0612, 0.3471], ["La", 0.0273, 0.4165, 0.7727], ["Be", 0.4784, 0.9544, 0.7248], ["La", 0.7177, 0.9275, 0.8712], ["O", 0.1087, 0.1371, 0.3287], ["N", 0.9193, 0.2967, 0.9118], ["La", 0.5298, 0.7311, 0.6666], ["La", 0.3282, 0.9674, 0.9097], ["O", 0.2759, 0.3595, 0.5379], ["O", 0.6937, 0.6573, 0.572], ["O", 0.3476, 0.9035, 0.3451], ["O", 0.3036, 0.6199, 0.8342], ["La", 0.1969, 0.2237, 0.9712], ["N", 0.739, 0.1343, 0.8292], ["La", 0.848, 0.6152, 0.9615], ["Be", 0.9578, 0.9256, 0.6138], ["O", 0.1394, 0.5505, 0.6533], ["O", 0.9685, 0.8887, 0.2576], ["N", 0.4233, 0.072, 0.7175], ["La", 0.9528, 0.1237, 0.7901], ["O", 0.882, 0.9626, 0.9852], ["La", 0.0531, 0.7989, 0.4291], ["O", 0.7274, 0.4301, 0.3922], ["La", 0.9949, 0.5942, 0.2218], ["N", 0.9124, 0.4287, 0.1285], ["O", 0.2809, 0.2642, 0.1618], ["La", 0.7138, 0.4495, 0.1626], ["O", 0.1835, 0.8212, 0.9145], ["La", 0.8113, 0.8442, 0.1551], ["N", 0.3876, 0.1802, 0.9326], ["O", 0.4869, 0.0487, 0.1828], ["La", 0.1404, 0.5127, 0.4658], ["O", 0.4076, 0.5967, 0.5708], ["La", 0.4851, 0.2306, 0.1], ["N", 0.6903, 0.4852, 0.9703], ["La", 0.8654, 0.3488, 0.5232], ["La", 0.7268, 0.6584, 0.3804], ["O", 0.2005, 0.3751, 0.8517], ["La", 0.7026, 0.0863, 0.6261], ["O", 0.6776, 0.2447, 0.1582], ["Be", 0.4326, 0.1753, 0.8023], ["O", 0.421, 0.4025, 0.988], ["O", 0.146, 0.4992, 0.1266], ["Be", 0.5121, 0.4594, 0.3396], ["O", 0.7163, 0.8497, 0.3209], ["N", 0.4896, 0.3664, 0.4418], ["La", 0.5476, 0.9409, 0.3482], ["N", 0.995, 0.2573, 0.6505], ["O", 0.5428, 0.5478, 0.7519], ["O", 0.4895, 0.8223, 0.4968], ["O", 0.6736, 0.2896, 0.6141], ["N", 0.0355, 0.3629, 0.4], ["O", 0.0162, 0.9863, 0.5131], ["La", 0.1684, 0.6304, 0.9755], ["O", 0.8354, 0.4692, 0.692], ["O", 0.7918, 0.6478, 0.181], ["O", 0.861, 0.9755, 0.6823], ["O", 0.3741, 0.6517, 0.0814], ["O", 0.7647, 0.7343, 0.8351], ["La", 0.7154, 0.3381, 0.8121], ["La", 0.0587, 0.3022, 0.219], ["La", 0.5146, 0.565, 0.9343], ["La", 0.0659, 0.9244, 0.0332], ["N", 0.4691, 0.8718, 0.02], ["Be", 0.4136, 0.3153, 0.891], ["La", 0.3285, 0.4654, 0.1673], ["O", 0.5173, 0.4035, 0.2206], ["Be", 0.3606, 0.4036, 0.447], ["O", 0.1539, 0.662, 0.3341], ["Be", 0.9185, 0.3691, 0.0163], ["O", 0.2237, 0.0222, 0.0841], ["O", 0.315, 0.4885, 0.361], ["Be", 0.4146, 0.7673, 0.0652], ["La", 0.1813, 0.7335, 0.7193], ["O", 0.9255, 0.6462, 0.4339], ["La", 0.6417, 0.2505, 0.3612], ["N", 0.4529, 0.3094, 0.7618], ["La", 0.2802, 0.0677, 0.2598], ["O", 0.3844, 0.8557, 0.729], ["O", 0.007, 0.6093, 0.8472], ["O", 0.9379, 0.1496, 0.1728], ["O", 0.5426, 0.5853, 0.3589], ["La", 0.3301, 0.9416, 0.5453], ["O", 0.2242, 0.7805, 0.5345], ["O", 0.8003, 0.1711, 0.4459], ["O", 0.6712, 0.974, 0.0745], ["La", 0.8613, 0.6659, 0.6707], ["La", 0.3282, 0.4682, 0.7167], ["Be", 0.5414, 0.9634, 0.0896], ["O", 0.6021, 0.9208, 0.7127], ["La", 0.4387, 0.218, 0.5777], ["O", 0.9977, 0.7177, 0.0704], ["O", 0.5656, 0.093, 0.4642], ["La", 0.5958, 0.4747, 0.5705]]}, "structure_after_r2scan": {"lattice_angstrom": [[11.863, -0.315, 0.186], [-0.315, 11.804, 0.11], [0.186, 0.11, 12.159]], "sites_fractional": [["O", 0.9922, 0.7986, 0.624], ["La", 0.1187, 0.1961, 0.5092], ["La", 0.3738, 0.6925, 0.3904], ["La", 0.7966, 0.1424, 0.0538], ["O", 0.2887, 0.1127, 0.4817], ["O", 0.1197, 0.0772, 0.8874], ["La", 0.9162, 0.0449, 0.3444], ["La", 0.0198, 0.4185, 0.7696], ["Be", 0.4777, 0.9515, 0.7278], ["La", 0.6892, 0.9194, 0.8903], ["O", 0.1037, 0.1344, 0.3265], ["N", 0.9124, 0.2931, 0.9176], ["La", 0.5171, 0.7296, 0.6513], ["La", 0.3236, 0.98, 0.8998], ["O", 0.2728, 0.3564, 0.5453], ["O", 0.6952, 0.6574, 0.5772], ["O", 0.3595, 0.9049, 0.3374], ["O", 0.3022, 0.6328, 0.8183], ["La", 0.1978, 0.2353, 0.9735], ["N", 0.7316, 0.1209, 0.8387], ["La", 0.8566, 0.6093, 0.9748], ["Be", 0.9507, 0.9227, 0.6076], ["O", 0.1366, 0.5497, 0.6508], ["O", 0.9869, 0.8848, 0.2437], ["N", 0.4442, 0.0768, 0.7298], ["La", 0.9456, 0.1118, 0.7985], ["O", 0.8738, 0.9559, 0.9882], ["La", 0.0614, 0.8006, 0.4255], ["O", 0.7327, 0.4363, 0.4066], ["La", 0.0036, 0.5944, 0.227], ["N", 0.9123, 0.4311, 0.1265], ["O", 0.2819, 0.2618, 0.1584], ["La", 0.7125, 0.4481, 0.1695], ["O", 0.1822, 0.821, 0.9055], ["La", 0.8162, 0.842, 0.1573], ["N", 0.3865, 0.1909, 0.9312], ["O", 0.4731, 0.0507, 0.1705], ["La", 0.1548, 0.5088, 0.4686], ["O", 0.388, 0.6035, 0.5633], ["La", 0.4836, 0.2375, 0.0995], ["N", 0.6901, 0.4678, 0.9777], ["La", 0.8688, 0.3453, 0.5219], ["La", 0.7266, 0.6653, 0.3878], ["O", 0.1875, 0.4028, 0.8662], ["La", 0.6976, 0.0764, 0.6289], ["O", 0.6746, 0.2373, 0.1719], ["Be", 0.4436, 0.1857, 0.8054], ["O", 0.4233, 0.4149, 0.9838], ["O", 0.1565, 0.4914, 0.1326], ["Be", 0.4985, 0.4633, 0.345], ["O", 0.7446, 0.8747, 0.3299], ["N", 0.4943, 0.3722, 0.458], ["La", 0.5646, 0.9518, 0.3282], ["N", 0.9853, 0.2524, 0.6575], ["O", 0.5369, 0.558, 0.7479], ["O", 0.5134, 0.8181, 0.473], ["O", 0.6754, 0.2754, 0.6215], ["N", 0.0388, 0.3636, 0.4], ["O", 0.0079, 0.9888, 0.5069], ["La", 0.1781, 0.6176, 0.9665], ["O", 0.8254, 0.4703, 0.6891], ["O", 0.7902, 0.6466, 0.1829], ["O", 0.8572, 0.9683, 0.6818], ["O", 0.3786, 0.6584, 0.0636], ["O", 0.7392, 0.7205, 0.8674], ["La", 0.7196, 0.3215, 0.8196], ["La", 0.0593, 0.3012, 0.2236], ["La", 0.5433, 0.5772, 0.9283], ["La", 0.0651, 0.9139, 0.029], ["N", 0.4801, 0.8847, 0.9939], ["Be", 0.423, 0.3265, 0.8909], ["La", 0.3394, 0.4728, 0.1651], ["O", 0.5134, 0.3911, 0.2332], ["Be", 0.3647, 0.4031, 0.4589], ["O", 0.1683, 0.6602, 0.3344], ["Be", 0.9167, 0.3661, 0.0197], ["O", 0.2223, 0.0141, 0.0819], ["O", 0.3349, 0.4801, 0.3604], ["Be", 0.4204, 0.7753, 0.0378], ["La", 0.1791, 0.74, 0.7126], ["O", 0.9266, 0.6533, 0.4071], ["La", 0.6362, 0.257, 0.3696], ["N", 0.4592, 0.3208, 0.7612], ["La", 0.2718, 0.0608, 0.2524], ["O", 0.3756, 0.862, 0.7152], ["O", 0.995, 0.6136, 0.8377], ["O", 0.9315, 0.1443, 0.1766], ["O", 0.5453, 0.5917, 0.335], ["La", 0.3544, 0.9451, 0.5303], ["O", 0.2268, 0.7919, 0.5282], ["O", 0.7968, 0.1677, 0.4437], ["O", 0.6628, 0.9631, 0.1069], ["La", 0.8465, 0.6734, 0.6953], ["La", 0.3259, 0.4743, 0.719], ["Be", 0.5325, 0.9667, 0.0885], ["O", 0.5983, 0.9096, 0.7179], ["La", 0.4302, 0.218, 0.5851], ["O", 0.0136, 0.706, 0.0663], ["O", 0.5484, 0.0877, 0.4637], ["La", 0.6117, 0.4618, 0.5921]]}, "run_times": ["r²SCAN and HSE06 on the channel in our DFT code, 2 runs (3 to 12 atoms): 22 to 28 s each on 16 vCPUs (AMD EPYC, Intel Xeon).", "melt, quench and vibrations of the glass with PET-MAD, 6 runs (100 atoms): 1,671 to 2,107 s each on 4 vCPUs (AMD EPYC).", "r²SCAN relaxation of the glass in our DFT code, 6 runs (100 atoms): 109 to 633 s each on 16 vCPUs (AMD EPYC).", "levels of the glass in our DFT code, once with HSE06 and twice with dielectric-dependent PBE0, 6 runs (100 atoms): 277 to 577 s each on 16 vCPUs (AMD EPYC).", "melt and quench of the film with PET-MAD, 16 runs (123 atoms): 926 to 7,064 s each on 4 vCPUs (AMD EPYC, Intel Xeon).", "relaxation of the sheet on the film with PET-MAD and D3, 16 runs (159 atoms): 321 to 2,666 s each on 4 vCPUs (AMD EPYC, Intel Xeon).", "r²SCAN+rVV10 relaxation of the stack in our DFT code, 16 runs (159 atoms): 98 to 328 s each on 16 vCPUs (AMD EPYC, Intel Xeon)."]}